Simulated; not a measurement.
{"formula": "Rb3Sr2TaO6", "space_group": "C2/m", "property": "refractive index and optical absorption", "method": {"name": "r²SCAN by independent particles, moved to HSE06's gap, without excitons, local fields, phonons or spin–orbit coupling", "program": "dft", "known_error": "In our tests on 54 crystals with direct gaps over 1.2 eV, it missed the refractive index measured below the gap by 3% on average, while Abbe numbers were about a quarter too high, and absorption near the edge was often only half the measured."}, "notes": ["The onsets share the error of HSE06's gap. In our tests on 35 oxides of early transition metals to which it gave over 4 eV, HSE06's gap was always wider than the measured one, mostly an edge of absorption, by 1.0 eV on average.", "The remaining notes are on the crystal's structure and ground state.", "In a wide-gap oxide of Ti, V, Nb, Ta, Mo or W, the gap in r²SCAN is typically 0 to 15% below the measured edge of absorption, by our tests."], "values": {"refractive_index_at_long_wavelengths": 1.84, "electronic_permittivity": 3.37, "refractive_index_at_589_nm": 1.87, "refractive_index_at_589_nm_by_polarisation": {"perpendicular to the ab plane": 1.85, "along a": 1.88, "along b": 1.88}, "birefringence_at_long_wavelengths": 0.026, "birefringence_at_589_nm": 0.026, "abbe_number": 35, "onset_of_direct_absorption_at_1_per_μm_eV": 5.06, "onset_above_band_gap_eV": 0.21, "onset_of_direct_absorption_at_10_per_μm_eV": 5.28, "direct_absorption_at_589_nm_per_μm": 0, "efficiency_of_an_ideal_solar_cell_0.5_μm_thick_by_direct_absorption_percent": 0.0}, "structure": {"cell": {"a": 6.142, "b": 10.628, "c": 6.719, "beta": 107.67}, "sites": [["Rb", "2a", 0, 0, 0], ["Rb", "4g", 0, 0.333, 0], ["Sr", "4h", 0, 0.1667, 0.5], ["Ta", "2d", 0, 0.5, 0.5], ["O", "4i", 0.2853, 0, 0.679], ["O", "8j", 0.1965, 0.3628, 0.6773]], "relaxed_in": "r²SCAN", "starting_structure": "a calculated one from the Alexandria database"}, "ground_state": {"method": "r²SCAN", "program": "dft", "energy_above_hull_meV_per_atom": 21, "magnetic_order": "none"}, "notes_on_the_results": {"notes": ["Every transition is moved up by 0.91 eV, which makes the least direct gap 4.86 eV, as in HSE06. That is also its band gap, to within 0.02 eV.", "The transition across r²SCAN's least direct gap, at Γ, is forbidden or nearly so: its Kane energy 2|p|²/m is under 0.01 eV. The first transition at that point whose mean Kane energy is 1 eV or more lies 0.17 eV higher.", "The polarisations' onsets lie close together: their spread, from where one reaches 1 per μm to where all do, is 0.08 eV.", "Up to 12 eV, the mean ε₂, smoothed by 0.1 eV, has peaks of 3.9 at 6.5 eV, 3.6 at 7.1 eV and 3.5 at 9.6 eV."]}, "run_times": {"this_property": ["HSE06 single point with band energies (12 atoms, 3×3×3 k-mesh, bands at 8 k-points): 26 s on 16 vCPUs (Intel Xeon).", "r²SCAN single point with independent-particle optics (12 atoms, 100 k-points, 106 bands, k·p interpolation between the k-points): 60 s on 4 vCPUs (Intel Xeon).", "r²SCAN single point with independent-particle optics (12 atoms, 100 k-points, 1 k-point for the optics, 39 empty bands): 16 s on 4 vCPUs (Intel Xeon).", "Together these used 12 vCPU-minutes."]}}